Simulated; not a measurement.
{"series": "On fluorinated β-Ga₂O₃(010), with 11.6 F per nm², one Ga atom takes one SCH₃ after another", "what_changes": "their number", "about": "These values are gathered from the members' own records, and the series may have further members that aren't given here. A pair of members is compared in the methods that have both. The methods disagree on it if two put it in opposite orders, each by more than any stated margin, and it's otherwise too close to tell if one is within that margin. Signs are counted likewise. A percentage is null where the mean size is within the margin. Agreement between methods doesn't show that they're right.", "quantities": [{"quantity": "the energy to take up the last ligand from its acid, in eV", "methods_and_checks": ["A model of a step in thermal atomic layer etching. Materials and reagents are varied systematically, so this pair needn't be a known or workable etch. Each value is the energy of its equation's right side less the left, so a large positive one is a very unfavourable step. What isn't in square brackets is a gas. Each gas is the one written molecule, though some would condense or form dimers, as those of Al and Ga do strongly. Plane-wave PAW DFT, with no zero-point terms. Learned potentials proposed the structures, r²SCAN+rVV10 converged them, and any other method is a single point on those. RPBE has no dispersion term, so can put a state that dispersion binds, as it does a large adsorbed molecule, far too high. This sort missed our check against the temperatures at which chlorosilanes and TiCl₄ begin to etch fluoride powders, which tests only an order. Over 17 cases, the energy of an atom's whole removal from one flat face in r²SCAN+rVV10 put 28 of 38 like pairs (74%) in the measured order, where the mark was 75% and chance gives 50%. Those cases rest on seven slabs, and no other ligand or sort of surface was tested. With two or more ligands on the atom, one search alone can miss a far lower form. "], "members": [{"member": "1", "note": "[surface] + CH₃SH → [Ga with 1 SCH₃] + HF. The whole face can rebuild to a lower form.", "r²SCAN+rVV10": -0.89, "HSE06-D3(BJ)": -1.1, "rev-vdW-DF2": -0.95, "RPBE": -0.54, "ωB97M-V": -0.86}, {"member": "2", "note": "[Ga with 1 SCH₃] + CH₃SH → [Ga with 2 SCH₃] + HF. With 2 SCH₃, a ligand is mainly bonded to a neighbouring Ga atom. The whole face can rebuild to a lower form.", "r²SCAN+rVV10": -0.12, "HSE06-D3(BJ)": -0.3, "rev-vdW-DF2": -0.21, "RPBE": 0.2, "ωB97M-V": -0.13}, {"member": "3", "note": "[Ga with 2 SCH₃] + CH₃SH → [Ga with 3 SCH₃] + HF. With 2 SCH₃, a ligand is mainly bonded to a neighbouring Ga atom. With 3 SCH₃, a ligand is mainly bonded to a neighbouring Ga atom. By a learned potential, the surface with 3 SCH₃ on its Ga atom and 3 F fewer is metastable by about 0.5 eV. The whole face can rebuild to a lower form.", "r²SCAN+rVV10": 0.2, "HSE06-D3(BJ)": -0.12, "rev-vdW-DF2": 0.17, "RPBE": 0.87, "ωB97M-V": 0.17}], "agreement": {"margin": 0.03, "all methods but RPBE": {"on_each_member's_sign": {"agree": 2, "disagree": 1}, "on_each_pair's_order": {"agree": 3, "disagree": 0}}, "all methods": {"on_each_member's_sign": {"agree": 1, "disagree": 2}, "on_each_pair's_order": {"agree": 3, "disagree": 0}}, "HSE06-D3(BJ) against r²SCAN+rVV10": {"on_each_member's_sign": {"agree": 2, "disagree": 1}, "on_each_pair's_order": {"agree": 3, "disagree": 0}, "mean_difference": -0.237, "mean_absolute_difference_as_percent_of_the_mean_size": 58.7, "mean_absolute_difference_in_changes_between_members_as_percent_of_their_mean_size": 12.8}, "rev-vdW-DF2 against r²SCAN+rVV10": {"on_each_member's_sign": {"agree": 3, "disagree": 0}, "on_each_pair's_order": {"agree": 3, "disagree": 0}, "mean_difference": -0.06, "mean_absolute_difference_as_percent_of_the_mean_size": 14.9, "mean_absolute_difference_in_changes_between_members_as_percent_of_their_mean_size": 5.5}, "ωB97M-V against r²SCAN+rVV10": {"on_each_member's_sign": {"agree": 3, "disagree": 0}, "on_each_pair's_order": {"agree": 3, "disagree": 0}, "mean_difference": -0.00333, "mean_absolute_difference_as_percent_of_the_mean_size": 5.8, "mean_absolute_difference_in_changes_between_members_as_percent_of_their_mean_size": 5.5}, "RPBE against r²SCAN+rVV10": {"on_each_member's_sign": {"agree": 2, "disagree": 1}, "on_each_pair's_order": {"agree": 3, "disagree": 0}, "mean_difference": 0.447, "mean_absolute_difference_as_percent_of_the_mean_size": 110.7, "mean_absolute_difference_in_changes_between_members_as_percent_of_their_mean_size": 32.1}}}, {"quantity": "the energy for the atom to leave with its ligands, in eV", "methods_and_checks": ["A model of a step in thermal atomic layer etching. Materials and reagents are varied systematically, so this pair needn't be a known or workable etch. Each value is the energy of its equation's right side less the left, so a large positive one is a very unfavourable step. What isn't in square brackets is a gas. Each gas is the one written molecule, though some would condense or form dimers, as those of Al and Ga do strongly. Plane-wave PAW DFT, with no zero-point terms. Learned potentials proposed the structures, r²SCAN+rVV10 converged them, and any other method is a single point on those. RPBE has no dispersion term, so can put a state that dispersion binds, as it does a large adsorbed molecule, far too high. This sort missed our check against the temperatures at which chlorosilanes and TiCl₄ begin to etch fluoride powders, which tests only an order. Over 17 cases, the energy of an atom's whole removal from one flat face in r²SCAN+rVV10 put 28 of 38 like pairs (74%) in the measured order, where the mark was 75% and chance gives 50%. Those cases rest on seven slabs, and no other ligand or sort of surface was tested. With two or more ligands on the atom, one search alone can miss a far lower form. "], "members": [{"member": "1", "note": "[Ga with 1 SCH₃] → [vacancy] + GaF₂(SCH₃). In r²SCAN+rVV10 the vacancy can heal by 1.2 eV. The whole face can rebuild to a lower form.", "r²SCAN+rVV10": 5.56, "HSE06-D3(BJ)": 5.09, "rev-vdW-DF2": 4.6, "RPBE": 2.48, "ωB97M-V": 5.48}, {"member": "2", "note": "[Ga with 2 SCH₃] → [vacancy] + GaF(SCH₃)₂. With 2 SCH₃, a ligand is mainly bonded to a neighbouring Ga atom. In r²SCAN+rVV10 the vacancy can heal by 1.2 eV. The whole face can rebuild to a lower form.", "r²SCAN+rVV10": 5.56, "HSE06-D3(BJ)": 5.21, "rev-vdW-DF2": 4.68, "RPBE": 2.21, "ωB97M-V": 5.51}, {"member": "3", "note": "[Ga with 3 SCH₃] → [vacancy] + Ga(SCH₃)₃. With 3 SCH₃, a ligand is mainly bonded to a neighbouring Ga atom. By a learned potential, the surface with 3 SCH₃ on its Ga atom and 3 F fewer is metastable by about 0.5 eV. In r²SCAN+rVV10 the vacancy can heal by 1.2 eV. The whole face can rebuild to a lower form.", "r²SCAN+rVV10": 5.31, "HSE06-D3(BJ)": 5.17, "rev-vdW-DF2": 4.46, "RPBE": 1.39, "ωB97M-V": 5.29}], "agreement": {"margin": 0.03, "all methods but RPBE": {"on_each_member's_sign": {"agree": 3, "disagree": 0}, "on_each_pair's_order": {"agree": 1, "disagree": 1, "too_close_to_tell": 1}}, "all methods": {"on_each_member's_sign": {"agree": 3, "disagree": 0}, "on_each_pair's_order": {"agree": 1, "disagree": 2}}, "HSE06-D3(BJ) against r²SCAN+rVV10": {"on_each_member's_sign": {"agree": 3, "disagree": 0}, "on_each_pair's_order": {"agree": 1, "disagree": 1, "too_close_to_tell": 1}, "mean_difference": -0.32, "mean_absolute_difference_as_percent_of_the_mean_size": 5.8, "mean_absolute_difference_in_changes_between_members_as_percent_of_their_mean_size": 132.0}, "rev-vdW-DF2 against r²SCAN+rVV10": {"on_each_member's_sign": {"agree": 3, "disagree": 0}, "on_each_pair's_order": {"agree": 2, "disagree": 0, "too_close_to_tell": 1}, "mean_difference": -0.897, "mean_absolute_difference_as_percent_of_the_mean_size": 16.4, "mean_absolute_difference_in_changes_between_members_as_percent_of_their_mean_size": 44.0}, "ωB97M-V against r²SCAN+rVV10": {"on_each_member's_sign": {"agree": 3, "disagree": 0}, "on_each_pair's_order": {"agree": 2, "disagree": 0, "too_close_to_tell": 1}, "mean_difference": -0.05, "mean_absolute_difference_as_percent_of_the_mean_size": 0.9, "mean_absolute_difference_in_changes_between_members_as_percent_of_their_mean_size": 24.0}, "RPBE against r²SCAN+rVV10": {"on_each_member's_sign": {"agree": 3, "disagree": 0}, "on_each_pair's_order": {"agree": 2, "disagree": 0, "too_close_to_tell": 1}, "mean_difference": -3.45, "mean_absolute_difference_as_percent_of_the_mean_size": 63.0, "mean_absolute_difference_in_changes_between_members_as_percent_of_their_mean_size": 336.0}}}, {"quantity": "the energy of the whole removal from this site, in eV", "methods_and_checks": ["A model of a step in thermal atomic layer etching. Materials and reagents are varied systematically, so this pair needn't be a known or workable etch. Each value is the energy of its equation's right side less the left, so a large positive one is a very unfavourable step. What isn't in square brackets is a gas. Each gas is the one written molecule, though some would condense or form dimers, as those of Al and Ga do strongly. Plane-wave PAW DFT, with no zero-point terms. Learned potentials proposed the structures, r²SCAN+rVV10 converged them, and any other method is a single point on those. RPBE has no dispersion term, so can put a state that dispersion binds, as it does a large adsorbed molecule, far too high. This sort missed our check against the temperatures at which chlorosilanes and TiCl₄ begin to etch fluoride powders, which tests only an order. Over 17 cases, the energy of an atom's whole removal from one flat face in r²SCAN+rVV10 put 28 of 38 like pairs (74%) in the measured order, where the mark was 75% and chance gives 50%. Those cases rest on seven slabs, and no other ligand or sort of surface was tested. With two or more ligands on the atom, one search alone can miss a far lower form. "], "members": [{"member": "1", "note": "[surface] + CH₃SH → [vacancy] + GaF₂(SCH₃) + HF. In r²SCAN+rVV10 the vacancy can heal by 1.2 eV. The whole face can rebuild to a lower form.", "r²SCAN+rVV10": 4.67, "HSE06-D3(BJ)": 4.0, "rev-vdW-DF2": 3.66, "RPBE": 1.93, "ωB97M-V": 4.62}, {"member": "2", "note": "[surface] + 2 CH₃SH → [vacancy] + GaF(SCH₃)₂ + 2 HF. In r²SCAN+rVV10 the vacancy can heal by 1.2 eV. The whole face can rebuild to a lower form.", "r²SCAN+rVV10": 4.54, "HSE06-D3(BJ)": 3.81, "rev-vdW-DF2": 3.53, "RPBE": 1.86, "ωB97M-V": 4.52}, {"member": "3", "note": "[surface] + 3 CH₃SH → [vacancy] + Ga(SCH₃)₃ + 3 HF. In r²SCAN+rVV10 the vacancy can heal by 1.2 eV. The whole face can rebuild to a lower form.", "r²SCAN+rVV10": 4.5, "HSE06-D3(BJ)": 3.65, "rev-vdW-DF2": 3.47, "RPBE": 1.91, "ωB97M-V": 4.47}], "agreement": {"margin": 0.03, "all methods but RPBE": {"on_each_member's_sign": {"agree": 3, "disagree": 0}, "on_each_pair's_order": {"agree": 3, "disagree": 0}}, "all methods": {"on_each_member's_sign": {"agree": 3, "disagree": 0}, "on_each_pair's_order": {"agree": 1, "disagree": 1, "too_close_to_tell": 1}}, "HSE06-D3(BJ) against r²SCAN+rVV10": {"on_each_member's_sign": {"agree": 3, "disagree": 0}, "on_each_pair's_order": {"agree": 3, "disagree": 0}, "mean_difference": -0.75, "mean_absolute_difference_as_percent_of_the_mean_size": 16.4, "mean_absolute_difference_in_changes_between_members_as_percent_of_their_mean_size": 105.9}, "rev-vdW-DF2 against r²SCAN+rVV10": {"on_each_member's_sign": {"agree": 3, "disagree": 0}, "on_each_pair's_order": {"agree": 3, "disagree": 0}, "mean_difference": -1.02, "mean_absolute_difference_as_percent_of_the_mean_size": 22.2, "mean_absolute_difference_in_changes_between_members_as_percent_of_their_mean_size": 11.8}, "ωB97M-V against r²SCAN+rVV10": {"on_each_member's_sign": {"agree": 3, "disagree": 0}, "on_each_pair's_order": {"agree": 3, "disagree": 0}, "mean_difference": -0.0333, "mean_absolute_difference_as_percent_of_the_mean_size": 0.7, "mean_absolute_difference_in_changes_between_members_as_percent_of_their_mean_size": 17.6}, "RPBE against r²SCAN+rVV10": {"on_each_member's_sign": {"agree": 3, "disagree": 0}, "on_each_pair's_order": {"agree": 1, "disagree": 1, "too_close_to_tell": 1}, "mean_difference": -2.67, "mean_absolute_difference_as_percent_of_the_mean_size": 58.4, "mean_absolute_difference_in_changes_between_members_as_percent_of_their_mean_size": 88.2}}}]}